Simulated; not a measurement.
{"molecule": "Ir(CO)(PF3)", "what": "How carbonyl(trifluorophosphine)iridium ionises, takes up an electron and breaks into ions, in the gas", "formula": "CF3IrOP", "ligands": {"CO": "carbonyl", "PF3": "trifluorophosphine"}, "about": "Each species is calculated as one molecule in vacuum, in its lowest form found. Molecules are chosen to fill series, and some have never been made.", "series": ["The ions of M(CO)(PF3), in the gas", "The ions of Ir(CO)L (L neutral), in the gas", "The ions of Ir(CO)₂₋ₙ(PF3)ₙ, in the gas", "Ions by the loss of CO from M(CO)(PF3), in the gas", "Ions by the loss of CO from Ir(CO)L (L neutral), in the gas", "Ions by the loss of PF3 from M(CO)(PF3), in the gas", "Ions by the loss of L from Ir(CO)L (L neutral), in the gas"], "method": {"program": "PySCF 2.15.1, with density fitting. Our own code converges most of its orbitals, by direct minimisation, moves the atoms, and does some of its sums in a faster order.", "structures": "Relaxed in ωB97X-D3(BJ) and def2-TZVP (def2-SVP on C and H past 12 atoms), with core potentials beyond Kr, and with diffuse s and p functions for an anion. Differences of its forces gave the harmonic vibrations. Hirshfeld's charges and spins rest on spherical, spin-restricted Hartree–Fock atoms in their ground configurations, with fractional fillings.", "search": "A neutral's shapes, conformers and spins were searched with the learned potential OrbMol-v2, and then with DFT. Each ion was relaxed in its likely spins, first in def2-SVP, from the neutral's structure, from forms that the potential proposed and, with up to 8 atoms, from stretched and bent ones. It's the lowest form that any start reached, even if its bonds changed. Other isomers weren't searched for, and may lie lower.", "energies": "Differences of single points on those structures, with all electrons and scalar relativity (X2C), in x2c-TZVPPall with diffuse s, p and d functions (on H, x2c-TZVPall with a diffuse s). Each electronic state is the lowest found in ωB97X-D3(BJ), and the other methods start from it. Open shells are unrestricted, and so is a singlet where that was found to lower it. The main method is ωB97M-V, whose VV10 term is added after convergence, and B2GP-PLYP is a double hybrid. Each species has the spin that is lowest in ωB97M-V, unless all three other functionals put another lower. PBE0, and r²SCAN more so, tend to spread a hole or an extra electron too widely, which makes such ions too stable. An anion counts only if it holds its electron, in ωB97M-V and at its own structure, since the energy of one that doesn't depends on the basis.", "CCSD(T)": "On BHandHLYP's determinant of the same state, in x2c-QZVPPall with diffuse s to f functions (on H, x2c-TZVPPall with diffuse s and p). The empty orbitals are cut to the natural ones with fillings over about 10⁻⁴, and MP2 adds the rest. The valence is correlated, with the outer core of groups 1 to 12 and the filled d shell of groups 13 and 14. It isn't extrapolated to a complete basis.", "shared_terms": "Every method's value includes the same spin–orbit shift, from two-component X2C with Boettger's screening, in a split-valence basis, with 30% exact and 70% non-collinear Slater exchange, whose spin part is scaled where a transition metal's spin would otherwise change. In tests that scaling itself lowered a state by up to 0.14 eV (2% of an ionisation energy), and which states had it isn't recorded. The shift can also miss much of a degenerate level's lowering, which matters most in small radicals of heavy metals. Adiabatic values and thresholds are for 0 K, with the same unscaled zero-point energies. Vertical ones have none. An affinity is positive where the anion lies below the neutral.", "neutrals_whose_search_was_refined_in_PBE0-D3(BJ)_in_dft": ["CO", "PF3"]}, "checks_against_measurements": ["On 24 measured vertical ionisation energies of transition metals' compounds (d⁰ and d¹⁰ halides and oxides, metallocenes and two carbonyls), ωB97M-V is off by a mean of 0.22 eV (2.3%), which passes the limit of 5% that was set beforehand, as do its trends. It had no case like this one, so this counts as unchecked.", "On 23 measured adiabatic ionisation energies of transition metals' compounds (small oxides, carbonyls, Cp compounds and three monofluorides), ωB97M-V is off by a mean of 0.22 eV (2.9%), which passes the limit of 5% that was set beforehand, as do its trends. It had no case like this one, so this counts as unchecked.", "On 36 measured adiabatic electron affinities of transition metals' compounds (mostly oxides and carbonyls, with only two halides), ωB97M-V is off by a mean of 0.20 eV (9.8%), which passes the limit of 12% that was set beforehand, as do its trends. It had no case like this one, so this counts as unchecked.", "On 14 measured vertical detachment energies (two thirds of them of metal halides' closed-shell anions), ωB97M-V is off by a mean of 0.13 eV (2.7%), but that is too few to judge. It gave no value for 1 more. Its mean signed error is -2.0%, and its largest is 0.22 eV. Its differences between related molecules are 17% off, and 5 of the 5 that are clearly not zero have the right sign. The other methods' mean errors are PBE0-D3(BJ) 11.1% on 14, r²SCAN-D4 15.0% on 14, B2GP-PLYP-D3(BJ) 5.4% on 14, CCSD(T) 1.2% on 14.", "On 16 measured thresholds of dissociative ionisation (of halomethanes, three hydrides and three carbonyls), ωB97M-V is off by a mean of 0.25 eV (2.1%), which passes the limit of 3% that was set beforehand, as do its trends. It had no case like this one, so this counts as unchecked.", "Vertical affinities and the other thresholds have no check of their own."], "check_of_the_search": "120 of these molecules, of up to 25 atoms, were drawn at random and calculated again from other starts, with twice the search. Of 63 main-group ones, 59 kept their ionisation energies and adiabatic affinity within 0.05 eV (about 0.5% of an ionisation energy), and in 1 a value changed by over 0.2 eV or only one search found the ion. Of 57 with a transition metal, 54 kept their ionisation energies and adiabatic affinity within 0.05 eV (about 0.5% of an ionisation energy), and in none a value changed by over 0.2 eV or only one search found the ion.", "check_in_a_second_code": "Psi4 1.11 repeated ωB97M-V's single points for 56 small molecules drawn at random, from its own first guess and with no search for the electronic state. Of 99 adiabatic ionisation energies and affinities, 88 agree within 0.02 eV (about 0.2% of an ionisation energy, or 1% of an affinity), and 9 differ by over 0.1 eV. In 8 of those Psi4's total energies are the higher, as they would be if it stopped in a higher state. The median difference is 0.3 meV. ", "doubts": ["Some of these results are doubtful; see the notes after them."], "ionisation": {"vertical_ionisation_energy": {"eV": {"ωB97M-V": 8.39, "PBE0-D3(BJ)": 8.43, "r²SCAN-D4": 8.49, "B2GP-PLYP-D3(BJ)": 8.63, "CCSD(T)": 8.57}, "agreement": "They agree on its sign, and span 0.24 eV (3% of ωB97M-V's).", "of_which_eV": {"spin–orbit": -0.03}}, "adiabatic_ionisation_energy": {"eV": {"ωB97M-V": 8.18, "PBE0-D3(BJ)": 8.07, "r²SCAN-D4": 8.05, "B2GP-PLYP-D3(BJ)": 8.12, "CCSD(T)": 8.05}, "agreement": "They agree on its sign, and span 0.13 eV (2% of ωB97M-V's).", "of_which_eV": {"zero-point": 0.05, "spin–orbit": 0.3}}, "the_ion's_relaxation_from_the_neutral's_structure_in_ωB97M-V_eV": -0.6, "the_orbital_that_is_emptied_in_ωB97M-V": {"percent_on": {"Ir 5d": 52, "Ir 6s": 44}, "rms_radius_Å": 1.5, "without_that_electron_it_is_a": "triplet"}}, "attachment": {"vertical_electron_affinity": {"eV": {"ωB97M-V": 0.98, "PBE0-D3(BJ)": 1.27, "r²SCAN-D4": 1.36, "B2GP-PLYP-D3(BJ)": 1.58, "CCSD(T)": 1.5}, "agreement": "They agree on its sign, and span 0.60 eV (61% of ωB97M-V's).", "of_which_eV": {"spin–orbit": -0.36}}, "adiabatic_electron_affinity": {"eV": {"ωB97M-V": 1.92, "PBE0-D3(BJ)": 2.22, "r²SCAN-D4": 2.39, "B2GP-PLYP-D3(BJ)": 2.52, "CCSD(T)": 2.33}, "agreement": "They agree on its sign, and span 0.60 eV (31% of ωB97M-V's).", "of_which_eV": {"zero-point": 0.01, "spin–orbit": -0.3}}, "anion's_vertical_detachment_energy": {"eV": {"ωB97M-V": 2.76, "PBE0-D3(BJ)": 2.93, "r²SCAN-D4": 3.0, "B2GP-PLYP-D3(BJ)": 3.32, "CCSD(T)": 3.2}, "agreement": "They agree on its sign, and span 0.56 eV (20% of ωB97M-V's).", "of_which_eV": {"spin–orbit": -0.16}}, "the_ion's_relaxation_from_the_neutral's_structure_in_ωB97M-V_eV": -0.86, "the_extra_electron's_orbital_in_the_relaxed_anion_in_ωB97M-V": {"percent_on": {"Ir 5d": 72, "Ir 6s": 17}, "rms_radius_Å": 1.4, "without_that_electron_it_is_a": "doublet"}}, "breaking": {"a_threshold_is": "The least energy that an electron has to bring, for two parts at rest in their lowest forms. An ion can appear later than that, since no barrier or rate of breaking is calculated, and attachment happens only at the molecule's resonances, which aren't calculated either. A negative threshold means that the step gives out energy. To break a bond into neutrals or an ion pair, an electron usually has to excite the molecule first, which can take several eV more than the energy given. Only the breaks that are listed were calculated, and another, such as one within a ligand or the loss of H2 or HX, may need less.", "breaks": [{"parts": [{"species": "Ir(PF3)", "name": "(trifluorophosphine)iridium", "spins": {"Ir(PF3)": "doublet", "Ir(PF3)⁺": "triplet", "Ir(PF3)⁻": "singlet"}, "in_ωB97M-V_eV": {"adiabatic ionisation energy": 8.2, "adiabatic electron affinity": 0.94}}, {"species": "CO", "name": "carbon monoxide", "spins": {"CO": "singlet", "CO⁺": "doublet"}, "in_ωB97M-V_eV": {"adiabatic ionisation energy": 14.21}, "notes": ["No form of CO⁻ was found that holds its electron and lies less than 1 eV above CO, in ωB97X-D3(BJ) and without zero-point energy."]}], "thresholds": [{"bond dissociation energy at 0 K": "Ir(CO)(PF3) → Ir(PF3) + CO", "eV": {"ωB97M-V": 1.91, "PBE0-D3(BJ)": 2.17, "r²SCAN-D4": 2.25, "B2GP-PLYP-D3(BJ)": 2.06, "CCSD(T)": 1.86}, "agreement": "They agree on its sign, and span 0.39 eV (20% of ωB97M-V's).", "of_which_eV": {"zero-point": -0.07, "spin–orbit": 0.04}}, {"dissociative ionisation": "e⁻ + Ir(CO)(PF3) → Ir(PF3)⁺ + CO + 2 e⁻", "eV": {"ωB97M-V": 10.11, "PBE0-D3(BJ)": 10.4, "r²SCAN-D4": 10.56, "B2GP-PLYP-D3(BJ)": 10.51, "CCSD(T)": 10.26}, "agreement": "They agree on its sign, and span 0.45 eV (4% of ωB97M-V's).", "of_which_eV": {"zero-point": -0.06, "spin–orbit": 0.01}, "dissociation_energy_of_Ir(CO)(PF3)⁺_into_these_in_ωB97M-V_eV": 1.93}, {"dissociative ionisation": "e⁻ + Ir(CO)(PF3) → Ir(PF3) + CO⁺ + 2 e⁻", "eV": {"ωB97M-V": 16.12, "PBE0-D3(BJ)": 16.15, "r²SCAN-D4": 16.09, "B2GP-PLYP-D3(BJ)": 16.09, "CCSD(T)": 15.86}, "agreement": "They agree on its sign, and span 0.29 eV (2% of ωB97M-V's).", "of_which_eV": {"zero-point": -0.07, "spin–orbit": 0.04}, "dissociation_energy_of_Ir(CO)(PF3)⁺_into_these_in_ωB97M-V_eV": 7.95}, {"dissociative attachment": "e⁻ + Ir(CO)(PF3) → Ir(PF3)⁻ + CO", "eV": {"ωB97M-V": 0.97, "PBE0-D3(BJ)": 1.02, "r²SCAN-D4": 1.02, "B2GP-PLYP-D3(BJ)": 0.62, "CCSD(T)": 0.44}, "agreement": "They agree on its sign, and span 0.58 eV (60% of ωB97M-V's).", "of_which_eV": {"zero-point": -0.09, "spin–orbit": 0.36}, "dissociation_energy_of_Ir(CO)(PF3)⁻_into_these_in_ωB97M-V_eV": 2.89}, {"ion pair": "e⁻ + Ir(CO)(PF3) → Ir(PF3)⁻ + CO⁺ + e⁻", "eV": {"ωB97M-V": 15.19, "PBE0-D3(BJ)": 15.0, "r²SCAN-D4": 14.85, "B2GP-PLYP-D3(BJ)": 14.65, "CCSD(T)": 14.44}, "agreement": "They agree on its sign, and span 0.75 eV (5% of ωB97M-V's).", "of_which_eV": {"zero-point": -0.09, "spin–orbit": 0.36}}]}, {"parts": [{"species": "Ir(CO)", "name": "carbonyliridium", "spins": {"Ir(CO)": "doublet", "Ir(CO)⁺": "triplet", "Ir(CO)⁻": "singlet"}, "in_ωB97M-V_eV": {"adiabatic ionisation energy": 8.41, "adiabatic electron affinity": 0.89}}, {"species": "PF3", "name": "phosphorus trifluoride", "spins": {"PF3": "singlet", "PF3⁺": "doublet", "PF3⁻": "doublet"}, "in_ωB97M-V_eV": {"adiabatic ionisation energy": 11.4, "adiabatic electron affinity": -0.36}}], "thresholds": [{"bond dissociation energy at 0 K": "Ir(CO)(PF3) → Ir(CO) + PF3", "eV": {"ωB97M-V": 1.83, "PBE0-D3(BJ)": 1.92, "r²SCAN-D4": 1.95, "B2GP-PLYP-D3(BJ)": 1.93, "CCSD(T)": 1.83}, "agreement": "They agree on its sign, and span 0.12 eV (7% of ωB97M-V's).", "of_which_eV": {"zero-point": -0.04, "spin–orbit": -0.02}}, {"dissociative ionisation": "e⁻ + Ir(CO)(PF3) → Ir(CO)⁺ + PF3 + 2 e⁻", "eV": {"ωB97M-V": 10.25, "PBE0-D3(BJ)": 10.48, "r²SCAN-D4": 10.68, "B2GP-PLYP-D3(BJ)": 10.68, "CCSD(T)": 10.51}, "agreement": "They agree on its sign, and span 0.43 eV (4% of ωB97M-V's).", "of_which_eV": {"zero-point": -0.05, "spin–orbit": -0.04}, "dissociation_energy_of_Ir(CO)(PF3)⁺_into_these_in_ωB97M-V_eV": 2.07}, {"dissociative ionisation": "e⁻ + Ir(CO)(PF3) → Ir(CO) + PF3⁺ + 2 e⁻", "eV": {"ωB97M-V": 13.23, "PBE0-D3(BJ)": 13.1, "r²SCAN-D4": 12.97, "B2GP-PLYP-D3(BJ)": 13.18, "CCSD(T)": 13.16}, "agreement": "They agree on its sign, and span 0.26 eV (2% of ωB97M-V's).", "of_which_eV": {"zero-point": -0.01, "spin–orbit": -0.02}, "dissociation_energy_of_Ir(CO)(PF3)⁺_into_these_in_ωB97M-V_eV": 5.06}, {"dissociative attachment": "e⁻ + Ir(CO)(PF3) → Ir(CO)⁻ + PF3", "eV": {"ωB97M-V": 0.94, "PBE0-D3(BJ)": 0.73, "r²SCAN-D4": 0.67, "B2GP-PLYP-D3(BJ)": 0.45, "CCSD(T)": 0.39}, "agreement": "They agree on its sign, and span 0.55 eV (59% of ωB97M-V's).", "of_which_eV": {"zero-point": -0.05, "spin–orbit": 0.34}, "dissociation_energy_of_Ir(CO)(PF3)⁻_into_these_in_ωB97M-V_eV": 2.86}, {"dissociative attachment": "e⁻ + Ir(CO)(PF3) → Ir(CO) + PF3⁻", "eV": {"ωB97M-V": 2.2, "PBE0-D3(BJ)": 2.12, "r²SCAN-D4": 2.12, "B2GP-PLYP-D3(BJ)": 2.27, "CCSD(T)": 2.27}, "agreement": "They agree on its sign, and span 0.15 eV (7% of ωB97M-V's).", "of_which_eV": {"zero-point": -0.12, "spin–orbit": -0.02}, "dissociation_energy_of_Ir(CO)(PF3)⁻_into_these_in_ωB97M-V_eV": 4.12}, {"ion pair": "e⁻ + Ir(CO)(PF3) → Ir(CO)⁺ + PF3⁻ + e⁻", "eV": {"ωB97M-V": 10.61, "PBE0-D3(BJ)": 10.69, "r²SCAN-D4": 10.85, "B2GP-PLYP-D3(BJ)": 11.03, "CCSD(T)": 10.95}, "agreement": "They agree on its sign, and span 0.42 eV (4% of ωB97M-V's).", "of_which_eV": {"zero-point": -0.13, "spin–orbit": -0.04}}]}], "notes": ["In ωB97M-V the lowest dissociative ionisation here is e⁻ + Ir(CO)(PF3) → Ir(PF3)⁺ + CO + 2 e⁻, at 10.11 eV. It's the lowest in the other methods too.", "In ωB97M-V the lowest dissociative attachment here is e⁻ + Ir(CO)(PF3) → Ir(CO)⁻ + PF3, at 0.94 eV. It's the lowest in the other methods too."]}, "structures": [{"species": "Ir(CO)(PF3)", "spin": "doublet", "⟨S²⟩_in_ωB97M-V": 0.75, "starts_relaxed": {"by the learned potential": 24, "by DFT": 6}, "in_ωB97X-D3(BJ)": {"parts": [{"part": "Ir", "count": 1, "Hirshfeld_charge_e": -0.14, "Hirshfeld_spin": 1.01}, {"part": "CO", "count": 1, "distances_Å": {"Ir–C": 1.932}, "Hirshfeld_charge_e": 0.04, "Hirshfeld_spin": -0.01}, {"part": "PF3", "count": 1, "distances_Å": {"Ir–P": 2.213}, "Hirshfeld_charge_e": 0.1, "Hirshfeld_spin": 0.0}], "angles_degrees": {"C–Ir–P": [177]}, "zero_point_energy_eV": 0.502, "harmonic_wavenumbers_cm⁻¹": "0i 37 186 187 240 362 365 412 420 422 534 913 914 915 2186", "atoms_Å": "Ir 0.000 0.000 0.000; C -0.800 -0.890 1.517; O -1.260 -1.427 2.403; F 0.137 1.791 -2.738; P 0.982 0.929 -1.753; F 2.158 1.925 -1.522; F 1.669 -0.007 -2.792"}}, {"species": "Ir(CO)(PF3)⁺", "spin": "singlet", "spins_relaxed": ["singlet", "triplet"], "electronic_energies_of_other_low_spins_over_this_one_eV": {"triplet": {"ωB97M-V": 0.36, "PBE0-D3(BJ)": 0.55, "r²SCAN-D4": 0.7, "B2GP-PLYP-D3(BJ)": 0.7}}, "starts_relaxed": {"by the learned potential": 36, "by DFT": 9}, "in_ωB97X-D3(BJ)": {"parts": [{"part": "Ir", "count": 1, "Hirshfeld_charge_e": 0.4}, {"part": "CO", "count": 1, "distances_Å": {"Ir–C": 1.824}, "Hirshfeld_charge_e": 0.18}, {"part": "PF3", "count": 1, "distances_Å": {"Ir–P": 2.127}, "Hirshfeld_charge_e": 0.42}], "angles_degrees": {"C–Ir–P": [88]}, "zero_point_energy_eV": 0.554, "harmonic_wavenumbers_cm⁻¹": "29 101 213 214 279 369 385 441 524 546 588 966 1021 1029 2234", "atoms_Å": "Ir 0.000 0.000 0.000; C 0.793 -0.750 1.461; O 1.271 -1.220 2.370; F 1.842 1.602 -1.829; P 1.896 0.808 -0.524; F 2.533 1.784 0.460; F 3.035 -0.181 -0.756"}}, {"species": "Ir(CO)(PF3)⁻", "spin": "singlet", "spins_relaxed": ["singlet", "triplet"], "starts_relaxed": {"by the learned potential": 22, "by DFT": 7}, "in_ωB97X-D3(BJ)": {"parts": [{"part": "Ir", "count": 1, "Hirshfeld_charge_e": -0.34}, {"part": "CO", "count": 1, "distances_Å": {"Ir–C": 1.829}, "Hirshfeld_charge_e": -0.31}, {"part": "PF3", "count": 1, "distances_Å": {"Ir–P": 2.089}, "Hirshfeld_charge_e": -0.35}], "angles_degrees": {"C–Ir–P": [124]}, "zero_point_energy_eV": 0.488, "harmonic_wavenumbers_cm⁻¹": "12 70 185 225 297 348 377 435 491 542 591 737 765 839 1962", "atoms_Å": "Ir 0.000 0.000 0.000; C -0.707 -1.450 0.862; O -1.096 -2.514 1.152; F -0.137 0.368 -3.239; P 0.738 -0.048 -1.953; F 2.123 0.521 -2.577; F 1.021 -1.525 -2.504"}}], "notes_on_the_results": {"doubts": ["ωB97M-V is 0.74 eV from CCSD(T) for e⁻ + Ir(CO)(PF3) → Ir(PF3)⁻ + CO⁺ + e⁻ (and over 0.35 eV for the adiabatic electron affinity, the anion's vertical detachment energy, the vertical electron affinity and 2 more thresholds), so the main value is unsure.", "The spin–orbit shift, which is only rough for a transition metal's ions, is 0.36 eV for the vertical electron affinity (and over 0.3 eV for the adiabatic ionisation energy and 3 thresholds).", "The triplet of Ir(PF3)⁻ lies too close to its singlet to be sure of its spin."]}, "run_times": ["search over shapes, conformers and spins, with the learned potential OrbMol-v2, 3 runs (3 to 7 atoms): 11 to 20 s each on 4 vCPUs (AMD EPYC, Intel Xeon).", "ωB97X-D3(BJ) relaxations of a neutral species, with its vibrations, and its single points in four functionals and with spin–orbit coupling, and its ions at that structure, its Hartree–Fock orbitals and its dipole in small fields, in PySCF, 2 runs (5 to 7 atoms): 839 to 2,026 s each on 8 vCPUs (AMD EPYC).", "CCSD(T) in a quadruple-zeta basis, in PySCF, 6 runs (7 atoms): 502 to 3,140 s each on 32 vCPUs (AMD EPYC).", "search over the ions' shapes, conformers and spins, with the learned potential OrbMol-v2, 4 runs (3 to 7 atoms): 16 to 25 s each on 4 vCPUs (AMD EPYC, Intel Xeon).", "ωB97X-D3(BJ) relaxations of a cation, with its vibrations, and its single points in four functionals and with spin–orbit coupling, in PySCF, 2 runs (5 to 7 atoms): 427 to 1,316 s each on 8 vCPUs (AMD EPYC).", "ωB97X-D3(BJ) relaxations of an anion, with its vibrations, and its single points in four functionals and with spin–orbit coupling, in PySCF, 2 runs (5 to 7 atoms): 881 to 1,194 s each on 8 vCPUs (AMD EPYC).", "CCSD(T) in a quadruple-zeta basis, in PySCF, 6 runs (5 atoms): 305 to 1,750 s each on 16 vCPUs (AMD EPYC, Intel Xeon).", "ωB97X-D3(BJ) relaxations of a neutral species, with its vibrations, and its single points in four functionals and with spin–orbit coupling, and its ions at that structure, its Hartree–Fock orbitals and its dipole in small fields, in PySCF, 3 runs (2 to 4 atoms): 21 to 468 s each on 4 vCPUs (AMD EPYC).", "CCSD(T) in a quadruple-zeta basis, in PySCF, 2 runs (2 atoms): 7 to 11 s each on 4 vCPUs (AMD EPYC).", "ωB97X-D3(BJ) relaxations of a cation, with its vibrations, and its single points in four functionals and with spin–orbit coupling, in PySCF, 3 runs (2 to 4 atoms): 26 to 334 s each on 4 vCPUs (AMD EPYC).", "ωB97X-D3(BJ) relaxations of an anion, in PySCF (2 atoms): 14 s on 4 vCPUs (AMD EPYC).", "CCSD(T) in a quadruple-zeta basis, in PySCF, 9 runs (3 to 4 atoms): 80 to 229 s each on 8 vCPUs (AMD EPYC, Intel Xeon).", "ωB97X-D3(BJ) relaxations of an anion, with its vibrations, and its single points in four functionals and with spin–orbit coupling, in PySCF, 2 runs (3 to 4 atoms): 226 to 484 s each on 4 vCPUs (AMD EPYC)."]}